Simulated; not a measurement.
{"material": "amorphous SiO₂/largely crystalline HfO₂ with an oxide layer of 50% Cs and 50% Tl", "family": "dipole layers between amorphous silica and largely crystalline hafnia", "design": {"dopant": "Tl", "codopant": "Cs", "share": 50}, "added_cations_1e14_per_cm2": {"Cs": 3.63, "Tl": 3.63}, "method": "Learned potentials made this structure. NEP89 quenched the two films, and PET-MAD relaxed them, and then, with every mass set to 25 u, melted the middle of the stack at 5000 K, held it at 3200 K for 4.5 ps, cooled it to 1400 K in 9 ps and then to 100 K, and relaxed it. r²SCAN at 500 eV (PAW, Γ point, dipole correction) then relaxed it for up to 12 steps, towards 0.12 eV/Å. Atoms tagged 0 stayed where the potentials put them, and those tagged 2 moved as one body. The undoped stacks' and crystalline oxides' values were calculated beforehand in the DFT code, with the same PAW files. A threshold shift is the vacuum step of a blank, which is the same stack with a layer of HfO₂, less this stack's.", "check_against_measurements": "This method missed its check: for six elements, differences between mean shifts were 0.32 V off, where 0.25 was allowed and predicting no change gives 0.44. That supports a large change's direction, and not its size. The other quantities are unchecked. No measured shift was compared for Cs. No measured shift was compared for Tl.", "limits": "There is no silicon channel, gate metal or fixed charge, and the layer was put at the interface by hand. The potentials have no explicit long-range electrostatics. PET-MAD's energies favour large dipoles more than r²SCAN's do, so it probably exaggerates differences between layers. The slab's free faces can set its gap. The melt's height is fixed by an assumed volume for each oxide, which the added thickness mostly repeats.", "note": "This is one small glass. Its step scatters from glass to glass by 0.6 to 1.2 V, depending on the layer, so only the mean of many is a prediction. A state's shares are as the DFT code divides it among the atoms, and another division would give other shares.", "zero_of_the_shifts": "The blank only adds HfO₂ to HfO₂, which should shift nothing, yet its vacuum step lies 0.26 ± 0.05 V from that of the stack with no layer, for an unknown cause. So the zero of these shifts is unsure by about that much, and those from the blank were mostly more negative than the measured ones.", "threshold_shift_of_all_cells_V": {"mean": -1.722, "standard_error": 0.103, "cells": 122, "mean_from_the_stack_with_no_layer": -1.457}, "r2SCAN": {"vacuum_step_hafnia_less_silica_eV": -1.217, "slab_gap_eV": 1.787, "highest_filled_state_shares": {"O": 0.38, "Si": 0.37, "Hf": 0.01, "Cs": 0.0, "Tl": 0.24}, "lowest_empty_state_shares": {"O": 0.42, "Si": 0.04, "Hf": 0.03, "Cs": 0.01, "Tl": 0.5}, "threshold_shift_V": -0.244, "largest_force_left_eV_per_angstrom": 0.108, "dopants": {"Cs": {"effective_coordination_number": 5.43, "oxygen_bond_angstrom": 3.125, "share_of_its_oxygens_on_Si": 0.22, "share_of_its_oxygens_on_Hf": 0.78}, "Tl": {"effective_coordination_number": 2.76, "oxygen_bond_angstrom": 2.394, "share_of_its_oxygens_on_Si": 0.5, "share_of_its_oxygens_on_Hf": 0.5}}, "Si_O_Si_bridges": 45, "oxygens_on_one_Si": 4, "O_O_bonds": 0}, "structure_from_the_learned_potentials": {"cell_angstrom": [10.5, 10.5, 30.0], "elements": "O Si O O O O O O O O O O O Si Si Si O O Si Si O O O O Si Si O Si Si O Si O Si O O O O Si O Si Si O O O Si O O O O O Si O O O O O O O Si O Si O Si O O Si Si Si Si O O O Hf O O Hf Hf O O O O O O O O O O O O Hf O O O Hf O Hf O O O O O O Hf O Hf O O Hf Hf Hf O O Hf O O O Hf Hf O O O O Hf O Hf Hf O Hf O Hf O Hf O O Hf Hf O O O Hf O O O Hf Cs Tl Tl O Cs Tl O Tl O Cs Cs O", "tags": "011001110001000011001101111100011001001110000010100101100001111000110011111211222221112122211112112122211122112122221122112121221122211222111212111111111111", "positions_angstrom": [[9.02, 7.674, 6.173], [9.985, 7.611, 11.353], [2.932, 6.482, 11.092], [6.569, 7.898, 8.782], [5.704, 0.952, 7.824], [2.06, 10.384, 13.021], [5.476, 6.153, 13.139], [2.555, 1.988, 9.259], [7.184, 9.766, 6.235], [5.627, 4.313, 5.606], [6.888, 3.154, 7.491], [10.205, 0.985, 12.841], [9.786, 10.264, 6.132], [10.114, 6.482, 6.511], [3.222, 9.884, 6.453], [6.782, 3.162, 5.863], [9.778, 6.308, 12.337], [7.593, 5.037, 12.075], [4.653, 4.762, 6.872], [9.652, 3.538, 6.147], [5.695, 5.895, 10.481], [0.542, 7.135, 10.272], [3.261, 10.345, 8.005], [5.566, 2.513, 9.916], [5.996, 5.228, 11.951], [1.897, 6.316, 9.892], [2.305, 10.16, 10.478], [9.148, 4.893, 11.831], [9.175, 4.836, 8.769], [6.327, 1.685, 5.372], [5.993, 0.391, 6.3], [7.211, 10.154, 10.184], [3.21, 10.369, 11.855], [0.166, 2.249, 6.006], [3.303, 5.57, 6.448], [9.585, 4.528, 10.306], [5.41, 5.811, 7.838], [2.508, 6.942, 6.865], [4.258, 9.2, 12.149], [4.597, 2.706, 11.257], [7.767, 8.802, 9.473], [2.224, 7.022, 8.457], [3.272, 8.268, 6.372], [9.987, 6.098, 8.103], [8.67, 9.215, 6.663], [1.891, 0.118, 5.831], [8.554, 7.95, 10.62], [4.352, 3.371, 7.709], [8.73, 1.727, 10.867], [10.084, 5.055, 5.7], [0.534, 0.724, 6.535], [0.804, 2.522, 10.963], [1.067, 7.062, 6.153], [0.073, 9.649, 14.681], [5.487, 3.664, 12.204], [8.748, 9.251, 8.285], [8.274, 3.358, 5.291], [9.363, 3.619, 7.73], [5.638, 2.512, 8.297], [4.104, 1.257, 11.809], [7.366, 0.885, 11.248], [3.267, 3.587, 11.09], [9.988, 2.208, 11.818], [4.597, 10.316, 5.732], [0.81, 0.624, 8.164], [6.348, 6.304, 9.038], [0.449, 10.056, 13.21], [2.011, 3.235, 10.142], [2.168, 0.381, 9.054], [7.698, 5.417, 9.033], [10.473, 8.926, 12.129], [1.635, 4.694, 9.524], [2.074, 10.025, 20.531], [7.181, 1.754, 17.483], [5.048, 3.844, 18.886], [1.961, 0.766, 24.276], [0.274, 2.453, 18.732], [5.667, 6.723, 19.729], [3.71, 7.165, 24.708], [3.71, 9.972, 24.649], [7.209, 9.974, 24.656], [7.212, 1.915, 24.707], [3.711, 4.723, 24.654], [3.709, 0.812, 20.799], [7.153, 3.844, 20.874], [5.426, 9.948, 15.771], [8.95, 4.769, 22.7], [3.674, 3.582, 21.078], [8.959, 7.49, 22.892], [8.96, 0.768, 24.279], [5.459, 10.017, 22.695], [0.215, 2.189, 16.872], [9.032, 3.699, 18.92], [3.64, 2.276, 19.339], [0.204, 9.246, 21.012], [1.961, 6.017, 24.281], [8.322, 6.332, 19.399], [3.354, 6.036, 20.205], [8.949, 10.018, 22.694], [3.976, 1.605, 17.416], [7.208, 4.725, 24.662], [5.459, 4.769, 22.699], [5.462, 0.768, 24.28], [8.536, 9.19, 18.728], [9.137, 4.96, 20.512], [3.836, 8.813, 21.04], [3.71, 1.913, 24.706], [0.211, 3.354, 23.18], [7.519, 2.266, 19.43], [1.827, 4.802, 20.603], [1.958, 4.765, 22.698], [0.204, 3.501, 21.046], [3.712, 8.603, 23.177], [1.961, 2.238, 22.889], [5.461, 7.49, 22.895], [1.958, 10.014, 22.693], [3.865, 7.677, 19.145], [5.519, 10.284, 20.67], [0.208, 9.972, 24.646], [0.211, 7.165, 24.706], [0.335, 6.019, 20.305], [2.241, 8.833, 18.98], [0.211, 8.602, 23.176], [9.325, 1.216, 19.518], [7.21, 3.358, 23.183], [8.86, 9.992, 20.515], [7.212, 7.166, 24.709], [3.711, 3.354, 23.18], [5.578, 1.382, 19.385], [7.15, 7.76, 18.772], [0.212, 1.914, 24.705], [8.959, 6.019, 24.284], [5.463, 2.24, 22.894], [2.003, 3.689, 18.905], [5.615, 0.525, 17.404], [5.462, 6.018, 24.284], [8.961, 2.242, 22.892], [0.209, 4.723, 24.651], [5.42, 9.31, 18.753], [5.244, 4.913, 20.471], [1.714, 1.121, 19.334], [1.96, 7.488, 22.891], [3.683, 7.11, 17.28], [7.21, 8.607, 23.18], [2.251, 10.207, 16.253], [3.531, 7.247, 13.024], [5.073, 7.722, 15.703], [7.317, 0.856, 20.921], [7.946, 4.507, 15.974], [6.479, 9.392, 13.333], [7.147, 8.805, 20.99], [9.058, 0.924, 15.595], [9.63, 3.57, 12.668], [0.142, 7.415, 17.64], [3.28, 4.307, 16.204], [6.847, 7.249, 16.896]]}, "structure_after_r2SCAN": {"cell_angstrom": [10.5, 10.5, 30.0], "elements": "O Si O O O O O O O O O O O Si Si Si O O Si Si O O O O Si Si O Si Si O Si O Si O O O O Si O Si Si O O O Si O O O O O Si O O O O O O O Si O Si O Si O O Si Si Si Si O O O Hf O O Hf Hf O O O O O O O O O O O O Hf O O O Hf O Hf O O O O O O Hf O Hf O O Hf Hf Hf O O Hf O O O Hf Hf O O O O Hf O Hf Hf O Hf O Hf O Hf O O Hf Hf O O O Hf O O O Hf Cs Tl Tl O Cs Tl O Tl O Cs Cs O", "tags": "011001110001000011001101111100011001001110000010100101100001111000110011111211222221112122211112112122211122112122221122112121221122211222111212111111111111", "positions_angstrom": [[9.02, 7.674, 6.173], [9.97, 7.596, 11.304], [2.926, 6.411, 11.044], [6.569, 7.898, 8.782], [5.704, 0.952, 7.824], [2.054, 10.243, 13.017], [5.439, 6.087, 13.154], [2.585, 1.982, 9.234], [7.184, 9.766, 6.235], [5.627, 4.313, 5.606], [6.888, 3.154, 7.491], [10.311, 1.021, 12.823], [9.786, 10.264, 6.132], [10.114, 6.482, 6.511], [3.222, 9.884, 6.453], [6.782, 3.162, 5.863], [9.798, 6.318, 12.332], [7.609, 5.032, 12.11], [4.653, 4.762, 6.872], [9.652, 3.538, 6.147], [5.712, 5.892, 10.489], [0.536, 7.088, 10.253], [3.261, 10.345, 8.005], [5.562, 2.482, 9.913], [6.008, 5.21, 11.955], [1.883, 6.282, 9.854], [2.289, 10.182, 10.48], [9.161, 4.899, 11.832], [9.175, 4.836, 8.769], [6.327, 1.685, 5.372], [5.993, 0.391, 6.3], [7.251, 10.134, 10.213], [3.214, 10.352, 11.848], [0.166, 2.249, 6.006], [3.303, 5.57, 6.448], [9.592, 4.534, 10.304], [5.41, 5.811, 7.838], [2.508, 6.942, 6.865], [4.315, 9.218, 12.031], [4.598, 2.691, 11.25], [7.77, 8.787, 9.469], [2.224, 7.022, 8.457], [3.272, 8.268, 6.372], [9.987, 6.098, 8.103], [8.67, 9.215, 6.663], [1.891, 0.118, 5.831], [8.533, 7.876, 10.577], [4.352, 3.371, 7.709], [8.77, 1.716, 10.879], [10.084, 5.055, 5.7], [0.534, 0.724, 6.535], [0.838, 2.543, 10.935], [1.067, 7.062, 6.153], [-0.135, 9.542, 14.528], [5.513, 3.638, 12.178], [8.748, 9.251, 8.285], [8.274, 3.358, 5.291], [9.363, 3.619, 7.73], [5.638, 2.512, 8.297], [4.047, 1.283, 11.852], [7.419, 0.86, 11.271], [3.292, 3.604, 11.05], [10.036, 2.223, 11.798], [4.597, 10.316, 5.732], [0.81, 0.624, 8.164], [6.348, 6.304, 9.038], [0.41, 10.014, 13.131], [2.042, 3.233, 10.101], [2.168, 0.381, 9.054], [7.698, 5.417, 9.033], [10.44, 8.978, 11.962], [1.645, 4.672, 9.457], [1.63, 10.176, 20.163], [6.797, 1.857, 17.116], [4.641, 4.019, 18.522], [1.519, 0.933, 23.899], [-0.15, 2.612, 18.391], [5.218, 6.886, 19.381], [3.268, 7.332, 24.331], [3.268, 10.139, 24.272], [6.766, 10.141, 24.28], [6.77, 2.082, 24.33], [3.268, 4.89, 24.277], [3.276, 0.975, 20.405], [6.724, 3.98, 20.512], [5.064, 10.072, 15.443], [8.508, 4.936, 22.323], [3.238, 3.735, 20.695], [8.517, 7.658, 22.516], [8.517, 0.936, 23.902], [5.017, 10.184, 22.318], [-0.168, 2.331, 16.525], [8.6, 3.835, 18.549], [3.218, 2.458, 18.964], [-0.232, 9.401, 20.652], [1.518, 6.184, 23.904], [7.845, 6.437, 18.991], [2.919, 6.194, 19.887], [8.507, 10.185, 22.318], [3.594, 1.833, 17.025], [6.766, 4.892, 24.285], [5.017, 4.936, 22.323], [5.019, 0.935, 23.903], [8.139, 9.322, 18.358], [8.694, 5.108, 20.128], [3.392, 8.981, 20.67], [3.268, 2.08, 24.33], [-0.231, 3.521, 22.804], [7.099, 2.404, 19.075], [1.386, 4.968, 20.229], [1.516, 4.932, 22.321], [-0.232, 3.654, 20.662], [3.27, 8.77, 22.801], [1.519, 2.405, 22.512], [5.018, 7.657, 22.518], [1.516, 10.181, 22.316], [3.408, 7.814, 18.813], [5.071, 10.445, 20.296], [-0.234, 10.14, 24.269], [-0.231, 7.332, 24.33], [-0.115, 6.154, 19.882], [1.772, 8.953, 18.642], [-0.231, 8.769, 22.8], [8.912, 1.356, 19.156], [6.768, 3.526, 22.807], [8.438, 10.14, 20.139], [6.77, 7.334, 24.332], [3.269, 3.521, 22.803], [5.154, 1.548, 19.014], [6.715, 7.93, 18.462], [-0.23, 2.081, 24.329], [8.517, 6.186, 23.907], [5.02, 2.408, 22.518], [1.57, 3.848, 18.532], [5.194, 0.697, 17.049], [5.019, 6.185, 23.908], [8.518, 2.409, 22.516], [-0.233, 4.89, 24.275], [4.953, 9.468, 18.385], [4.813, 5.075, 20.108], [1.286, 1.273, 18.96], [1.518, 7.655, 22.514], [3.205, 7.19, 16.962], [6.768, 8.774, 22.804], [1.863, 10.37, 16.148], [3.529, 7.276, 12.873], [4.588, 7.852, 15.442], [6.884, 0.996, 20.545], [7.084, 4.689, 15.762], [6.529, 9.461, 13.423], [6.711, 8.953, 20.594], [8.758, 1.036, 15.305], [9.682, 3.582, 12.654], [-0.33, 7.534, 17.099], [2.467, 4.299, 15.687], [6.385, 7.468, 16.574]]}, "run_times": ["melt and quench of 2 cells with the learned potential PET-MAD, 64 runs (156 atoms): 1,880 to 4,487 s each on 4 vCPUs (AMD EPYC, Intel Xeon).", "r²SCAN relaxation, 124 runs (156 atoms): 123 to 1,184 s each on 16 vCPUs (AMD EPYC, Intel Xeon).", "HSE06 single point, 4 runs (156 atoms): 455 to 1,571 s each on 16 vCPUs (AMD EPYC, Intel Xeon)."]}